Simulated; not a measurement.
{"formula": "LaNiC2", "space_group": "Amm2", "property": "relaxed structure and ground state", "method": {"name": "PBE0", "program": "dft", "in_general": "The crystal is relaxed with density functional theory in a plane-wave PAW code, using PBE0, a hybrid functional with a quarter of exact exchange, with spin. DFT starts from a learned potential's guess (PET-MAD or PET-OMat) where that lies near the starting structure, and from the starting structure too where the guess goes far. A few collinear magnetic orders are tried wherever a moment survives, and the relaxation keeps the starting symmetry unless such an order lowers it. All this is at 0 K, for perfectly ordered crystals, without zero-point energy, spin–orbit coupling, a Hubbard U or long-range dispersion forces. Here r²SCAN relaxes each crystal first and searches its magnetic orders. PBE0 then relaxes it again on a coarser k-mesh, and its energy is corrected to the usual mesh by the change that r²SCAN shows between the two. In HSE06, where we tested it, that leaves an error of about 2 meV per atom in an insulator, and up to 20 in a metal. Where both functionals give a crystal no moments and a gap of over 0.15 eV, and r²SCAN shows that the coarser mesh displaces its structure, that is corrected in the same way.", "caveats": ["Elemental Ni's magnetic order and energy are in doubt, since its d orbitals have several states. In our tests in HSE06, a ferromagnet of lower symmetry lay 0.05 eV per atom below the cubic one that was compared."]}, "notes": ["PBE0 began from r²SCAN's result, and ran on a coarser k-mesh. Its energy is corrected to the usual mesh by the change that r²SCAN shows between the two, which in a metal leaves it uncertain by 5 to 20 meV per atom.", "Elemental Ni's magnetic order and energy are in doubt, since its d orbitals have several states. In our tests in HSE06, a ferromagnet of lower symmetry lay 0.05 eV per atom below the cubic one that was compared."], "values": {"volume_Å3_per_atom": 13.81, "density_g_per_cm3": 6.66, "formation_energy_eV_per_atom": -0.31, "band_gap_eV": 0.0, "magnetic_order": "none"}, "structure": {"cell": {"a": 3.962, "b": 4.53, "c": 6.154}, "sites": [["La", "2a", 0, 0, 0], ["Ni", "2b", 0.5, 0, 0.391], ["C", "4e", 0.5, 0.1484, 0.697]], "relaxed_in": "PBE0", "starting_structure": "a calculated one from the Materials Project", "before_relaxation": {"space_group": "Amm2", "cell": {"a": 3.997, "b": 4.539, "c": 6.119}, "sites": [["La", "2a", 0, 0, 0], ["Ni", "2b", 0.5, 0, 0.389], ["C", "4e", 0.5, 0.1496, 0.6991]]}}, "notes_on_the_results": {"notes": ["Relaxed LaNiC₂: space group Amm2, 4 atoms in the primitive cell, 13.81 Å³ per atom, 6.66 g/cm³", "Neighbours: La has 8 C (4 at 2.80 and 4 at 2.82 Å), 6 Ni (4 at 3.08 and 2 at 3.12 Å) and 4 La at 3.82 Å. Ni has 4 C (2 at 1.99 and 2 at 2.00 Å) and 6 La (4 at 3.08 and 2 at 3.12 Å). C has 1 C at 1.34 Å, 2 Ni at 1.99 and 2.00 Å and 4 La (2 at 2.80 and 2 at 2.82 Å). The shortest Ni–Ni distance is 3.82 Å.", "Formation energy: −0.310 eV per atom, from double hcp La (space group P6_3/mmc), fcc Ni (space group Fm-3m, antiferromagnetic in the lowest state that our search found in PBE0, unlike the real metal) and graphite (space group P6_3/mmc).", "Magnetism: no moments. No lower state with moments came from a search in r²SCAN, or from a start with high spins in PBE0.", "r²SCAN had relaxed the crystal to 13.91 Å³ per atom.", "Band gap (PBE0): none, so it is a metal."]}, "run_times": {"this_calculation": ["r²SCAN single point, 11 runs: from 4 s (4 atoms, 384 k-points) to 18 s (8 atoms, 288 k-points, spin-polarised, light settings) on 4 vCPUs (AMD EPYC), summing to 2.0 min.", "r²SCAN relaxation, 2 runs (4 atoms): 11 s (640 k-points, spin-polarised, 6 steps) and 15 s (4,032 k-points, 5 steps) on 16 vCPUs (AMD EPYC).", "PBE0 single point, 3 runs (4 atoms, 384 k-points): from 99 s to 4.9 min (spin-polarised) on 16 vCPUs, summing to 9.1 min.", "PBE0 relaxation (4 atoms, 384 k-points, 6 steps): 3.5 min on 16 vCPUs (AMD EPYC).", "Together these used 3.6 vCPU-hours."]}}